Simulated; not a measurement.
{"formula": "La2AgAuZn4", "space_group": "Amm2", "property": "Mössbauer parameters", "of": {"nucleus": "197Au"}, "method": {"name": "r²SCAN", "program": "dft", "known_error": "Those of linear gold(I) were 11 to 38% too small, and those of square-planar gold(III) up to 1.9 mm/s off, most of all where the measured one is near zero."}, "notes": ["Spin–orbit coupling is left out, which can move the gradients at and beside Au. In our tests it moved some heavy elements' by next to nothing, and Bi's in Bi₂Se₃ by over half.", "The line was fitted to shifts from −1.47 to +2.45 mm/s, so one outside that range may be further off."], "structure": {"cell": {"a": 6.847, "b": 4.705, "c": 10.269}, "sites": [["La", "2a", 0, 0, 0], ["La", "2b", 0.5, 0, 0.1919], ["Ag", "2a", 0, 0, 0.2984], ["Au", "2b", 0.5, 0, 0.8939], ["Zn", "4c", 0.185, 0, 0.7164], ["Zn", "4c", 0.3145, 0, 0.4761]], "relaxed_in": "r²SCAN", "starting_structure": "a calculated one from the Open Quantum Materials Database"}, "values": {"sites": {"Au": {"isomer_shift_mm_per_s": null, "quadrupole_splitting_mm_per_s": 2.7, "Vzz_1e21_V_per_m2": 24.8, "asymmetry": 0.41, "Vzz_axis": "along c (towards a neighbouring La)"}}}, "ground_state": {"method": "r²SCAN", "program": "dft", "energy_above_hull_meV_per_atom": 34, "magnetic_order": "none"}, "notes_on_the_results": {"notes": ["The parameters are for atoms at rest. Velocities are for the γ ray of 77.3 keV. The splitting has the sign of eQVzz, for the ground level's tabulated quadrupole moment Q of +547 mb (Stone, IAEA, INDC(NDS)-0833, 2021).", "At Au the isomer shift comes out as +4.65 mm/s.", "By Löwdin's projections in the DFT code, Au's d orbitals hold 9.64 electrons, and dxy + dx²−y² − (dxz + dyz)/2 − dz² is +0.03, with z along the axis of Vzz. These counts move charge from anions to cations, so they compare only between sites with like neighbours, and to about 0.03 electron. A positive imbalance makes Vzz more positive, but uneven p orbitals, which aren't counted, often outweigh it.", "The isomer shift is against a source in Pt, from the density at the nucleus by a straight line that is fitted to the measured shifts of 12 sites. It misses those by nearly a fifth of their range, so the shift isn't given as a value."]}, "run_times": {"this_property": ["r²SCAN single point with electric field gradients (8 atoms, 2,304 k-points): 2.5 min on 4 vCPUs (Intel Xeon).", "r²SCAN single point with electric field gradients on a coarser k-mesh as a check (8 atoms, 1,120 k-points): 1.8 min on 4 vCPUs (Intel Xeon).", "r²SCAN single point (8 atoms, 576 k-points): 50 s on 4 vCPUs (AMD EPYC).", "Together these used 21 vCPU-minutes."]}}